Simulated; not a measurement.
{"series": "The residual resistivity of aluminides with Cu on sites of Al, about 12 for each 100 of all the crystal's sites", "what_changes": "the host", "about": "These values are gathered from the members' own records, and the series may have further members that aren't given here. A pair of members is compared in the methods that have both. The methods disagree on it if two put it in opposite orders, each by more than any stated margin, and it's otherwise too close to tell if one is within that margin. Signs are counted likewise. A percentage is null where the mean size is within the margin. Agreement between methods doesn't show that they're right.", "quantities": [{"quantity": "the residual resistivity, in µΩ·cm", "methods_and_checks": ["The Kubo–Greenwood formula on plane-wave DFT in VASP, with our own extrapolation from an added scattering rate η to none, in three random supercells of about 200 sites, with their atoms at rest after relaxations by a learned potential and then PBEsol. The cells' scatter leaves a value unsure by several per cent or more, in all the methods alike, so close members' order is unsure. We didn't calculate whether a crystal would hold so much disorder. We compared about 680 of our results with about 3 defects for each 100 sites, in PBEsol, with the dilute limit by another method and program, which they needn't match exactly. In hosts with ample carriers, about 530 defects with no spin gave a median of 0.99 times that limit, with four fifths between 0.78 and 1.22 times, and all between 0.3 and 2.5. Another 70 weak scatterers, whose limit is under 5 µΩ·cm, gave 0.8 to 2.3 times, and 34 that were run with spin 0.2 to 1.9. In semimetals and other hosts with few carriers, 46 gave 0.1 to 3.3 times. That leaves out the cases that we call unresolved and ten whose guests lay in another place, and no larger amount was compared. The functionals share these errors, so their spread is no bound on them. This method narrowly passed its lab check on crystals. r²SCAN (or PBEsol, for three with moments) was off by a factor of 1.32 on average, where our limit for passing is 1.35, against the measured residual resistivities of 21 crystals with 2 to 26% of vacancies or solutes. It gave 0.6 to 1.3 times the measured value, but 3.5 times for one nitride whose perfect crystal is unstable. It put in the right order all ten pairs that differ only in amount, and whose measured values differ by over 20%. None had interstitials or exchanged atoms, and none was of NiAl, TiN, Ru, Mo, Rh or Ir."], "members": [{"member": "Al3Sc (L12), with 12.0 for each 100 of all its sites, which is 16% of its Al sites", "r²SCAN": 48.1, "PBEsol": 47.6, "LDA": 47.6}, {"member": "IrAl (CsCl type), with 11.8 for each 100 of all its sites, which is 24% of its Al sites", "note": "Spin–orbit coupling, which these values lack, raised the resistivity of a lone defect of their sort by 20% in our other runs.", "r²SCAN": 46.2, "PBEsol": 47.2, "LDA": 44.9}, {"member": "RhAl (CsCl type), with 11.8 for each 100 of all its sites, which is 24% of its Al sites", "r²SCAN": 36.8, "PBEsol": 40.2, "LDA": 39.3}], "agreement": {"margin": 2.0, "all methods": {"on_each_member's_sign": {"agree": 3, "disagree": 0}, "on_each_pair's_order": {"agree": 2, "disagree": 0, "too_close_to_tell": 1}}, "PBEsol against r²SCAN": {"on_each_member's_sign": {"agree": 3, "disagree": 0}, "on_each_pair's_order": {"agree": 2, "disagree": 0, "too_close_to_tell": 1}, "mean_difference": 1.3, "mean_absolute_difference_as_percent_of_the_mean_size": 3.7, "mean_absolute_difference_in_changes_between_members_as_percent_of_their_mean_size": 34.5}, "LDA against r²SCAN": {"on_each_member's_sign": {"agree": 3, "disagree": 0}, "on_each_pair's_order": {"agree": 2, "disagree": 0, "too_close_to_tell": 1}, "mean_difference": 0.233, "mean_absolute_difference_as_percent_of_the_mean_size": 3.3, "mean_absolute_difference_in_changes_between_members_as_percent_of_their_mean_size": 33.6}}}]}